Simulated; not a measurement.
{"material": "amorphous Si₀.₈Ge₀.₂O₂ on GaN", "family": "amorphous insulators on GaN and silicon carbide", "design": {"channel": "GaN", "host": "Si", "guest": "Ge", "share": 0.2, "nitrogen": 0}, "what": "one periodic stack of amorphous Si₀.₈Ge₀.₂O₂ and GaN(0001), with two interfaces", "formula": "Ga120Ge8H18N120O89Si32", "method": "Quenched from the melt with the learned potential PET-MAD, and partly relaxed in r²SCAN with the channel's inner planes held. The barriers use this stack's line-up, HSE06 edges for the channel, and dielectric-dependent PBE0 edges for the vibrating glass. The channel is two mirrored halves, whose backs are capped with hydrogen and face each other across a gap.", "check_against_measurements": {"summary": "Barriers for holes were compared with 18 photoemission values from three groups, mostly of simple oxides on GaN. A change of insulator within one group's values was 0.63 eV off, against 1.03 eV for predicting no change, but among the metal oxides alone it was hardly better than predicting no change. Barriers for electrons failed the same check (1.6 eV off, no better than no change), and oxynitrides, the interface's own dipole and the other properties are unchecked.", "properties": {"barrier for holes": {"bar": "missed, with an error in a change of 0.63 eV, where 0.5 was allowed and predicting no change gives 1.03", "least_change_taken_as_resolved": "0.65 eV"}}, "failed": {"barrier for electrons": "an error in a change of 1.63 eV, against a bar of 0.50 and 1.60 for predicting no change"}}, "known_limit": "Against 12 measured cases on GaN and SiC, ten of this method's conduction edges were within about 0.8 eV, as often high as low. MgO's was about 3 eV too low, and that of an oxide of Al and Ti 1.5 eV too high. So a change in the barrier for electrons between insulators was no better than predicting none.", "caveats": ["By our own rule, a cell is partly crystallised if its cations' strongest Bragg peak is over half a perfect crystal's. Glassy ones have 0.15 to 0.4 of it, and some lie between.", "The hybrid's gaps of these glasses can miss those of real films by about 2 eV either way. Silica's is 9.9 eV against a measured 8.9 (Afanas'ev and Stesmans, 2000), and MgO's barriers on GaN are 2.3 eV for holes and 0.1 for electrons, against a measured 1.2 and 2.8 (Supardan and colleagues, 2019)."], "against_photoemission": "This very pair wasn't compared. In the check's SiO₂ on GaN, the barrier for holes is within 0.1 eV of the median of 2 series of measurements (whose values span 1.2 eV). This design may miss by another amount.", "quench_ps": 13.8, "partly_crystallised": false, "strongest_bragg_peak_of_the_cations": 0.283, "barriers_ev": {"electrons": 3.665, "holes": 2.07}, "r2scan_gap_at_one_k_point_ev": 1.231, "largest_force_left_ev_angstrom": 0.788, "structure_from_learned_potential": {"lattice_angstrom": [[9.567, 5.524, 0.0], [-9.567, 5.524, 0.0], [0.0, 0.0, 47.315]], "sites_fractional": [["Ga", 0.9989, 0.4965, 0.5939], ["Ga", 0.1616, 0.8342, 0.5964], ["Ga", 0.9996, 0.0032, 0.5914], ["Ga", 0.1724, 0.3304, 0.594], ["Ga", 0.3443, 0.6679, 0.5969], ["Ga", 0.3316, 0.1672, 0.5925], ["Ga", 0.4994, 0.5028, 0.5892], ["Ga", 0.6699, 0.832, 0.5933], ["Ga", 0.4995, 0.0043, 0.5867], ["Ga", 0.6675, 0.3483, 0.5952], ["Ga", 0.842, 0.6703, 0.5925], ["Ga", 0.8327, 0.165, 0.5912], ["N", 0.1718, 0.6675, 0.5832], ["N", 0.3321, 0.0005, 0.5789], ["N", 0.17, 0.169, 0.5778], ["N", 0.3334, 0.5026, 0.5788], ["N", 0.504, 0.8384, 0.58], ["N", 0.4999, 0.3364, 0.5785], ["N", 0.6707, 0.6662, 0.58], ["N", 0.832, 0.0014, 0.5773], ["N", 0.6668, 0.1763, 0.5809], ["N", 0.8368, 0.5011, 0.5787], ["N", 0.0048, 0.8402, 0.5781], ["N", 0.0044, 0.331, 0.58], ["Ga", 0.1677, 0.6673, 0.5401], ["Ga", 0.3309, 0.9998, 0.5377], ["Ga", 0.1671, 0.1674, 0.5377], ["Ga", 0.3321, 0.5, 0.5379], ["Ga", 0.5002, 0.8322, 0.538], ["Ga", 0.5, 0.333, 0.5378], ["Ga", 0.6684, 0.6672, 0.538], ["Ga", 0.8338, 0.0003, 0.5374], ["Ga", 0.6681, 0.1699, 0.538], ["Ga", 0.8339, 0.4999, 0.5383], ["Ga", 0.0014, 0.8348, 0.5379], ["Ga", 0.0017, 0.3334, 0.5386], ["N", 0.0, 0.5, 0.5246], ["N", 0.1667, 0.8333, 0.5246], ["N", 0.0, 0.0, 0.5246], ["N", 0.1667, 0.3333, 0.5246], ["N", 0.3333, 0.6667, 0.5246], ["N", 0.3333, 0.1667, 0.5246], ["N", 0.5, 0.5, 0.5246], ["N", 0.6667, 0.8333, 0.5246], ["N", 0.5, 0.0, 0.5246], ["N", 0.6667, 0.3333, 0.5246], ["N", 0.8333, 0.6667, 0.5246], ["N", 0.8333, 0.1667, 0.5246], ["Ga", 0.0, 0.5, 0.4832], ["Ga", 0.1667, 0.8333, 0.4832], ["Ga", 0.0, 0.0, 0.4832], ["Ga", 0.1667, 0.3333, 0.4832], ["Ga", 0.3333, 0.6667, 0.4832], ["Ga", 0.3333, 0.1667, 0.4832], ["Ga", 0.5, 0.5, 0.4832], ["Ga", 0.6667, 0.8333, 0.4832], ["Ga", 0.5, 0.0, 0.4832], ["Ga", 0.6667, 0.3333, 0.4832], ["Ga", 0.8333, 0.6667, 0.4832], ["Ga", 0.8333, 0.1667, 0.4832], ["N", 0.1667, 0.6667, 0.4697], ["N", 0.3333, 1.0, 0.4697], ["N", 0.1667, 0.1667, 0.4697], ["N", 0.3333, 0.5, 0.4697], ["N", 0.5, 0.8333, 0.4697], ["N", 0.5, 0.3333, 0.4697], ["N", 0.6667, 0.6667, 0.4697], ["N", 0.8333, 1.0, 0.4697], ["N", 0.6667, 0.1667, 0.4697], ["N", 0.8333, 0.5, 0.4697], ["N", 0.0, 0.8333, 0.4697], ["N", 1.0, 0.3333, 0.4697], ["Ga", 0.1667, 0.6667, 0.4283], ["Ga", 0.3333, 1.0, 0.4283], ["Ga", 0.1667, 0.1667, 0.4283], ["Ga", 0.3333, 0.5, 0.4283], ["Ga", 0.5, 0.8333, 0.4283], ["Ga", 0.5, 0.3333, 0.4283], ["Ga", 0.6667, 0.6667, 0.4283], ["Ga", 0.8333, 1.0, 0.4283], ["Ga", 0.6667, 0.1667, 0.4283], ["Ga", 0.8333, 0.5, 0.4283], ["Ga", 0.0, 0.8333, 0.4283], ["Ga", 1.0, 0.3333, 0.4283], ["N", 0.0, 0.5, 0.4148], ["N", 0.1667, 0.8333, 0.4148], ["N", 0.0, 0.0, 0.4148], ["N", 0.1667, 0.3333, 0.4148], ["N", 0.3333, 0.6667, 0.4148], ["N", 0.3333, 0.1667, 0.4148], ["N", 0.5, 0.5, 0.4148], ["N", 0.6667, 0.8333, 0.4148], ["N", 0.5, 0.0, 0.4148], ["N", 0.6667, 0.3333, 0.4148], ["N", 0.8333, 0.6667, 0.4148], ["N", 0.8333, 0.1667, 0.4148], ["Ga", 0.0, 0.5, 0.3734], ["Ga", 0.1667, 0.8333, 0.3734], ["Ga", 0.0, 0.0, 0.3734], ["Ga", 0.1667, 0.3333, 0.3734], ["Ga", 0.3333, 0.6667, 0.3734], ["Ga", 0.3333, 0.1667, 0.3734], ["Ga", 0.5, 0.5, 0.3734], ["Ga", 0.6667, 0.8333, 0.3734], ["Ga", 0.5, 0.0, 0.3734], ["Ga", 0.6667, 0.3333, 0.3734], ["Ga", 0.8333, 0.6667, 0.3734], ["Ga", 0.8333, 0.1667, 0.3734], ["N", 0.1667, 0.6667, 0.3599], ["N", 0.3333, 1.0, 0.3599], ["N", 0.1667, 0.1667, 0.3599], ["N", 0.3333, 0.5, 0.3599], ["N", 0.5, 0.8333, 0.3599], ["N", 0.5, 0.3333, 0.3599], ["N", 0.6667, 0.6667, 0.3599], ["N", 0.8333, 1.0, 0.3599], ["N", 0.6667, 0.1667, 0.3599], ["N", 0.8333, 0.5, 0.3599], ["N", 0.0, 0.8333, 0.3599], ["N", 1.0, 0.3333, 0.3599], ["H", 0.3333, 1.0, 0.3383], ["H", 0.1667, 0.1667, 0.3383], ["H", 0.3333, 0.5, 0.3383], ["H", 0.5, 0.8333, 0.3383], ["H", 0.6667, 0.6667, 0.3383], ["H", 0.6667, 0.1667, 0.3383], ["H", 0.8333, 0.5, 0.3383], ["H", 0.0, 0.8333, 0.3383], ["H", 1.0, 0.3333, 0.3383], ["Ga", 0.9948, 0.4854, 0.9961], ["Ga", 0.1601, 0.8189, 0.0013], ["Ga", 0.9992, 0.9978, 0.0066], ["Ga", 0.1726, 0.3327, 0.9969], ["Ga", 0.3343, 0.6692, 0.9993], ["Ga", 0.3393, 0.1669, 0.9993], ["Ga", 0.5013, 0.5044, 0.9978], ["Ga", 0.664, 0.8255, 0.001], ["Ga", 0.4981, 0.9951, 0.0006], ["Ga", 0.6635, 0.3341, 0.9994], ["Ga", 0.8281, 0.66, 0.0008], ["Ga", 0.8285, 0.1633, 0.0024], ["N", 0.158, 0.6534, 0.0131], ["N", 0.3268, 0.9905, 0.0125], ["N", 0.1692, 0.1641, 0.0125], ["N", 0.332, 0.5009, 0.0123], ["N", 0.5, 0.8301, 0.0148], ["N", 0.4984, 0.3376, 0.014], ["N", 0.6675, 0.6646, 0.0148], ["N", 0.8337, 0.9984, 0.0148], ["N", 0.6632, 0.1672, 0.0144], ["N", 0.8366, 0.4964, 0.0127], ["N", 0.0002, 0.8304, 0.0136], ["N", 0.0028, 0.3259, 0.0127], ["Ga", 0.1654, 0.6634, 0.0544], ["Ga", 0.3329, 0.999, 0.0545], ["Ga", 0.1691, 0.1689, 0.0549], ["Ga", 0.3339, 0.5006, 0.0537], ["Ga", 0.4996, 0.8325, 0.0551], ["Ga", 0.5007, 0.3354, 0.0545], ["Ga", 0.666, 0.6658, 0.0551], ["Ga", 0.8319, 0.9996, 0.0561], ["Ga", 0.6657, 0.1673, 0.0551], ["Ga", 0.8344, 0.4987, 0.0541], ["Ga", 1.0, 0.8315, 0.0557], ["Ga", 0.0017, 0.3335, 0.0541], ["N", 0.0, 0.5, 0.0684], ["N", 0.1667, 0.8333, 0.0684], ["N", 0.0, 0.0, 0.0684], ["N", 0.1667, 0.3333, 0.0684], ["N", 0.3333, 0.6667, 0.0684], ["N", 0.3333, 0.1667, 0.0684], ["N", 0.5, 0.5, 0.0684], ["N", 0.6667, 0.8333, 0.0684], ["N", 0.5, 0.0, 0.0684], ["N", 0.6667, 0.3333, 0.0684], ["N", 0.8333, 0.6667, 0.0684], ["N", 0.8333, 0.1667, 0.0684], ["Ga", 0.0, 0.5, 0.1098], ["Ga", 0.1667, 0.8333, 0.1098], ["Ga", 0.0, 0.0, 0.1098], ["Ga", 0.1667, 0.3333, 0.1098], ["Ga", 0.3333, 0.6667, 0.1098], ["Ga", 0.3333, 0.1667, 0.1098], ["Ga", 0.5, 0.5, 0.1098], ["Ga", 0.6667, 0.8333, 0.1098], ["Ga", 0.5, 0.0, 0.1098], ["Ga", 0.6667, 0.3333, 0.1098], ["Ga", 0.8333, 0.6667, 0.1098], ["Ga", 0.8333, 0.1667, 0.1098], ["N", 0.1667, 0.6667, 0.1233], ["N", 0.3333, 1.0, 0.1233], ["N", 0.1667, 0.1667, 0.1233], ["N", 0.3333, 0.5, 0.1233], ["N", 0.5, 0.8333, 0.1233], ["N", 0.5, 0.3333, 0.1233], ["N", 0.6667, 0.6667, 0.1233], ["N", 0.8333, 1.0, 0.1233], ["N", 0.6667, 0.1667, 0.1233], ["N", 0.8333, 0.5, 0.1233], ["N", 0.0, 0.8333, 0.1233], ["N", 1.0, 0.3333, 0.1233], ["Ga", 0.1667, 0.6667, 0.1647], ["Ga", 0.3333, 1.0, 0.1647], ["Ga", 0.1667, 0.1667, 0.1647], ["Ga", 0.3333, 0.5, 0.1647], ["Ga", 0.5, 0.8333, 0.1647], ["Ga", 0.5, 0.3333, 0.1647], ["Ga", 0.6667, 0.6667, 0.1647], ["Ga", 0.8333, 1.0, 0.1647], ["Ga", 0.6667, 0.1667, 0.1647], ["Ga", 0.8333, 0.5, 0.1647], ["Ga", 0.0, 0.8333, 0.1647], ["Ga", 1.0, 0.3333, 0.1647], ["N", 0.0, 0.5, 0.1782], ["N", 0.1667, 0.8333, 0.1782], ["N", 0.0, 0.0, 0.1782], ["N", 0.1667, 0.3333, 0.1782], ["N", 0.3333, 0.6667, 0.1782], ["N", 0.3333, 0.1667, 0.1782], ["N", 0.5, 0.5, 0.1782], ["N", 0.6667, 0.8333, 0.1782], ["N", 0.5, 0.0, 0.1782], ["N", 0.6667, 0.3333, 0.1782], ["N", 0.8333, 0.6667, 0.1782], ["N", 0.8333, 0.1667, 0.1782], ["Ga", 0.0, 0.5, 0.2196], ["Ga", 0.1667, 0.8333, 0.2196], ["Ga", 0.0, 0.0, 0.2196], ["Ga", 0.1667, 0.3333, 0.2196], ["Ga", 0.3333, 0.6667, 0.2196], ["Ga", 0.3333, 0.1667, 0.2196], ["Ga", 0.5, 0.5, 0.2196], ["Ga", 0.6667, 0.8333, 0.2196], ["Ga", 0.5, 0.0, 0.2196], ["Ga", 0.6667, 0.3333, 0.2196], ["Ga", 0.8333, 0.6667, 0.2196], ["Ga", 0.8333, 0.1667, 0.2196], ["N", 0.1667, 0.6667, 0.2331], ["N", 0.3333, 1.0, 0.2331], ["N", 0.1667, 0.1667, 0.2331], ["N", 0.3333, 0.5, 0.2331], ["N", 0.5, 0.8333, 0.2331], ["N", 0.5, 0.3333, 0.2331], ["N", 0.6667, 0.6667, 0.2331], ["N", 0.8333, 1.0, 0.2331], ["N", 0.6667, 0.1667, 0.2331], ["N", 0.8333, 0.5, 0.2331], ["N", 0.0, 0.8333, 0.2331], ["N", 1.0, 0.3333, 0.2331], ["H", 0.3333, 1.0, 0.2547], ["H", 0.1667, 0.1667, 0.2547], ["H", 0.3333, 0.5, 0.2547], ["H", 0.5, 0.8333, 0.2547], ["H", 0.6667, 0.6667, 0.2547], ["H", 0.6667, 0.1667, 0.2547], ["H", 0.8333, 0.5, 0.2547], ["H", 0.0, 0.8333, 0.2547], ["H", 1.0, 0.3333, 0.2547], ["Si", 0.5223, 0.5526, 0.9294], ["Ge", 0.4132, 0.2515, 0.829], ["O", 0.2563, 0.9035, 0.7823], ["O", 0.7562, 0.6212, 0.6668], ["O", 0.2121, 0.951, 0.8863], ["O", 0.3416, 0.5402, 0.8191], ["O", 0.8802, 0.9153, 0.8339], ["O", 0.3319, 0.9095, 0.6886], ["O", 0.5292, 0.9992, 0.9632], ["O", 0.2739, 0.5548, 0.7266], ["Si", 0.9333, 0.4498, 0.8019], ["Si", 0.9041, 0.2758, 0.9406], ["O", 0.7798, 0.6058, 0.8616], ["Si", 0.1648, 0.2567, 0.9301], ["O", 0.0888, 0.5088, 0.8147], ["O", 0.5353, 0.5891, 0.725], ["Si", 0.6579, 0.9872, 0.9518], ["O", 0.5282, 0.5831, 0.9629], ["O", 0.2411, 0.3069, 0.723], ["O", 0.0518, 0.0934, 0.8727], ["O", 0.4981, 0.3518, 0.7463], ["Ge", 0.3055, 0.2838, 0.6515], ["O", 0.3879, 0.1793, 0.9631], ["O", 0.2394, 0.5895, 0.8639], ["O", 0.0621, 0.9717, 0.7944], ["O", 0.3602, 0.1943, 0.6298], ["O", 0.5085, 0.5526, 0.7789], ["Si", 0.7259, 0.2804, 0.6985], ["O", 0.8357, 0.4428, 0.8275], ["O", 0.6931, 0.8756, 0.9645], ["O", 0.3637, 0.3157, 0.8605], ["Si", 0.9218, 0.7185, 0.6592], ["O", 0.2279, 0.3658, 0.6316], ["O", 0.8708, 0.3008, 0.7846], ["O", 0.3407, 0.3018, 0.801], ["O", 0.8763, 0.0406, 0.6711], ["O", 0.6083, 0.094, 0.8775], ["Ge", 0.3536, 0.6718, 0.8917], ["O", 0.7555, 0.8706, 0.6277], ["O", 0.4774, 0.3892, 0.9267], ["O", 0.6634, 0.6355, 0.9107], ["O", 0.9773, 0.4171, 0.9591], ["Si", 0.2196, 0.9397, 0.8521], ["O", 0.2427, 0.7101, 0.9114], ["O", 0.2597, 0.0844, 0.837], ["O", 0.3859, 0.1604, 0.7041], ["O", 0.0166, 0.7977, 0.7539], ["Si", 0.3586, 0.4517, 0.794], ["O", 0.4523, 0.6889, 0.6859], ["O", 0.0448, 0.6907, 0.6726], ["Si", 0.849, 0.2466, 0.7522], ["O", 0.4147, 0.593, 0.9147], ["O", 0.9516, 0.4374, 0.6304], ["O", 0.584, 0.9131, 0.655], ["Si", 0.0187, 0.0357, 0.6606], ["O", 0.9974, 0.205, 0.9323], ["O", 0.6729, 0.3823, 0.6868], ["O", 0.5156, 0.8115, 0.7373], ["O", 0.9809, 0.8797, 0.6689], ["Si", 0.25, 0.7753, 0.942], ["Si", 0.9605, 0.729, 0.9416], ["Ge", 0.216, 0.8123, 0.6618], ["O", 0.8735, 0.8415, 0.887], ["O", 0.5151, 0.9369, 0.7868], ["Ge", 0.192, 0.2642, 0.8689], ["O", 0.7738, 0.0015, 0.8696], ["O", 0.2256, 0.332, 0.9602], ["O", 0.2062, 0.3484, 0.9013], ["Si", 0.8895, 0.6642, 0.7706], ["O", 0.933, 0.6995, 0.6256], ["O", 0.8382, 0.6877, 0.9634], ["Si", 0.4425, 0.0503, 0.7054], ["O", 0.4699, 0.018, 0.7373], ["O", 0.4707, 0.4205, 0.6645], ["O", 0.6997, 0.3567, 0.8757], ["O", 0.7324, 0.0757, 0.7511], ["O", 0.7733, 0.3079, 0.7312], ["O", 0.2133, 0.0704, 0.7486], ["O", 0.3301, 0.7316, 0.9638], ["Si", 0.6306, 0.9643, 0.8851], ["Si", 0.7226, 0.4508, 0.8482], ["O", 0.3039, 0.7296, 0.6466], ["O", 0.4891, 0.159, 0.8094], ["Si", 0.4565, 0.7472, 0.655], ["Ge", 0.3351, 0.2254, 0.733], ["Si", 0.5162, 0.2845, 0.9435], ["O", 0.469, 0.6708, 0.6258], ["O", 0.0094, 0.3082, 0.7387], ["Si", 0.5618, 0.9604, 0.7539], ["O", 0.2152, 0.9034, 0.6319], ["O", 0.7925, 0.1474, 0.9625], ["Si", 0.1916, 0.986, 0.9188], ["O", 0.9057, 0.6449, 0.9121], ["O", 0.6579, 0.9722, 0.9186], ["Si", 0.7502, 0.9842, 0.648], ["O", 0.3321, 0.897, 0.8389], ["O", 0.2277, 0.4125, 0.7728], ["O", 0.6586, 0.3652, 0.962], ["O", 0.8011, 0.1394, 0.6311], ["Si", 0.4415, 0.6625, 0.7202], ["O", 0.0329, 0.0648, 0.6272], ["O", 0.9409, 0.5534, 0.7766], ["O", 0.8623, 0.7156, 0.8008], ["Si", 0.6351, 0.456, 0.6617], ["Si", 0.5753, 0.5211, 0.7514], ["Si", 0.8972, 0.9667, 0.8663], ["Si", 0.1819, 0.3947, 0.7404], ["Si", 0.8012, 0.6762, 0.8925], ["O", 0.5001, 0.8149, 0.8765], ["Si", 0.6683, 0.2333, 0.8969], ["O", 0.0644, 0.8277, 0.84], ["O", 0.1644, 0.1627, 0.6733], ["O", 0.7434, 0.5904, 0.7529], ["Si", 0.1966, 0.4946, 0.8359], ["O", 0.2872, 0.936, 0.9365], ["O", 0.1214, 0.3308, 0.8442], ["Ge", 0.9498, 0.3054, 0.6513], ["O", 0.5437, 0.2007, 0.9185], ["O", 0.8642, 0.3053, 0.6817], ["O", 0.6584, 0.4162, 0.6298], ["O", 0.5982, 0.1238, 0.6911], ["Ge", 0.4011, 0.9786, 0.8057], ["O", 0.8137, 0.2747, 0.9138], ["O", 0.5838, 0.4049, 0.8303], ["O", 0.2091, 0.1392, 0.9224], ["Si", 0.9676, 0.8565, 0.8182], ["O", 0.0381, 0.893, 0.9334], ["O", 0.0899, 0.7154, 0.9579], ["Si", 0.1417, 0.9387, 0.7697]]}, "structure_after_r2scan": {"lattice_angstrom": [[9.567, 5.524, 0.0], [-9.567, 5.524, 0.0], [0.0, 0.0, 47.315]], "sites_fractional": [["Ga", 0.9956, 0.4995, 0.5928], ["Ga", 0.1633, 0.8388, 0.5962], ["Ga", 0.9989, 0.0036, 0.5914], ["Ga", 0.1588, 0.3307, 0.5951], ["Ga", 0.3448, 0.666, 0.5966], ["Ga", 0.3289, 0.1725, 0.5934], ["Ga", 0.5072, 0.4998, 0.5949], ["Ga", 0.6704, 0.8324, 0.5926], ["Ga", 0.4977, 0.0051, 0.5867], ["Ga", 0.668, 0.3551, 0.5933], ["Ga", 0.8414, 0.6747, 0.5934], ["Ga", 0.8295, 0.1655, 0.5891], ["N", 0.1725, 0.6699, 0.5835], ["N", 0.3314, 0.0057, 0.5796], ["N", 0.1666, 0.1728, 0.5788], ["N", 0.3334, 0.4957, 0.5818], ["N", 0.503, 0.8387, 0.5801], ["N", 0.4968, 0.3335, 0.5784], ["N", 0.669, 0.6663, 0.58], ["N", 0.8321, 0.0021, 0.5771], ["N", 0.6645, 0.1778, 0.5809], ["N", 0.8358, 0.5076, 0.5783], ["N", 0.0053, 0.8414, 0.5783], ["N", 0.9975, 0.3336, 0.5785], ["Ga", 0.1679, 0.6677, 0.5399], ["Ga", 0.3305, 0.0008, 0.5379], ["Ga", 0.1667, 0.1682, 0.5382], ["Ga", 0.333, 0.4983, 0.5394], ["Ga", 0.5003, 0.8322, 0.5379], ["Ga", 0.4991, 0.3334, 0.5379], ["Ga", 0.6673, 0.6657, 0.5385], ["Ga", 0.834, 0.9998, 0.537], ["Ga", 0.6674, 0.1701, 0.5376], ["Ga", 0.8339, 0.5013, 0.5378], ["Ga", 0.0008, 0.8344, 0.538], ["Ga", 0.0013, 0.3341, 0.5377], ["N", 0.0, 0.5, 0.5246], ["N", 0.1667, 0.8333, 0.5246], ["N", 0.0, 0.0, 0.5246], ["N", 0.1667, 0.3333, 0.5246], ["N", 0.3333, 0.6667, 0.5246], ["N", 0.3333, 0.1667, 0.5246], ["N", 0.5, 0.5, 0.5246], ["N", 0.6667, 0.8333, 0.5246], ["N", 0.5, 0.0, 0.5246], ["N", 0.6667, 0.3333, 0.5246], ["N", 0.8333, 0.6667, 0.5246], ["N", 0.8333, 0.1667, 0.5246], ["Ga", 0.0, 0.5, 0.4832], ["Ga", 0.1667, 0.8333, 0.4832], ["Ga", 0.0, 0.0, 0.4832], ["Ga", 0.1667, 0.3333, 0.4832], ["Ga", 0.3333, 0.6667, 0.4832], ["Ga", 0.3333, 0.1667, 0.4832], ["Ga", 0.5, 0.5, 0.4832], ["Ga", 0.6667, 0.8333, 0.4832], ["Ga", 0.5, 0.0, 0.4832], ["Ga", 0.6667, 0.3333, 0.4832], ["Ga", 0.8333, 0.6667, 0.4832], ["Ga", 0.8333, 0.1667, 0.4832], ["N", 0.1667, 0.6667, 0.4697], ["N", 0.3333, 1.0, 0.4697], ["N", 0.1667, 0.1667, 0.4697], ["N", 0.3333, 0.5, 0.4697], ["N", 0.5, 0.8333, 0.4697], ["N", 0.5, 0.3333, 0.4697], ["N", 0.6667, 0.6667, 0.4697], ["N", 0.8333, 1.0, 0.4697], ["N", 0.6667, 0.1667, 0.4697], ["N", 0.8333, 0.5, 0.4697], ["N", 0.0, 0.8333, 0.4697], ["N", 1.0, 0.3333, 0.4697], ["Ga", 0.1667, 0.6667, 0.4283], ["Ga", 0.3333, 1.0, 0.4283], ["Ga", 0.1667, 0.1667, 0.4283], ["Ga", 0.3333, 0.5, 0.4283], ["Ga", 0.5, 0.8333, 0.4283], ["Ga", 0.5, 0.3333, 0.4283], ["Ga", 0.6667, 0.6667, 0.4283], ["Ga", 0.8333, 1.0, 0.4283], ["Ga", 0.6667, 0.1667, 0.4283], ["Ga", 0.8333, 0.5, 0.4283], ["Ga", 0.0, 0.8333, 0.4283], ["Ga", 1.0, 0.3333, 0.4283], ["N", 0.0, 0.5, 0.4148], ["N", 0.1667, 0.8333, 0.4148], ["N", 0.0, 0.0, 0.4148], ["N", 0.1667, 0.3333, 0.4148], ["N", 0.3333, 0.6667, 0.4148], ["N", 0.3333, 0.1667, 0.4148], ["N", 0.5, 0.5, 0.4148], ["N", 0.6667, 0.8333, 0.4148], ["N", 0.5, 0.0, 0.4148], ["N", 0.6667, 0.3333, 0.4148], ["N", 0.8333, 0.6667, 0.4148], ["N", 0.8333, 0.1667, 0.4148], ["Ga", 0.0, 0.5, 0.3734], ["Ga", 0.1667, 0.8333, 0.3734], ["Ga", 0.0, 0.0, 0.3734], ["Ga", 0.1667, 0.3333, 0.3734], ["Ga", 0.3333, 0.6667, 0.3734], ["Ga", 0.3333, 0.1667, 0.3734], ["Ga", 0.5, 0.5, 0.3734], ["Ga", 0.6667, 0.8333, 0.3734], ["Ga", 0.5, 0.0, 0.3734], ["Ga", 0.6667, 0.3333, 0.3734], ["Ga", 0.8333, 0.6667, 0.3734], ["Ga", 0.8333, 0.1667, 0.3734], ["N", 0.1667, 0.6667, 0.3599], ["N", 0.3333, 1.0, 0.3599], ["N", 0.1667, 0.1667, 0.3599], ["N", 0.3333, 0.5, 0.3599], ["N", 0.5, 0.8333, 0.3599], ["N", 0.5, 0.3333, 0.3599], ["N", 0.6667, 0.6667, 0.3599], ["N", 0.8333, 1.0, 0.3599], ["N", 0.6667, 0.1667, 0.3599], ["N", 0.8333, 0.5, 0.3599], ["N", 0.0, 0.8333, 0.3599], ["N", 1.0, 0.3333, 0.3599], ["H", 0.3333, 1.0, 0.3383], ["H", 0.1667, 0.1667, 0.3383], ["H", 0.3333, 0.5, 0.3383], ["H", 0.5, 0.8333, 0.3383], ["H", 0.6667, 0.6667, 0.3383], ["H", 0.6667, 0.1667, 0.3383], ["H", 0.8333, 0.5, 0.3383], ["H", 0.0, 0.8333, 0.3383], ["H", 1.0, 0.3333, 0.3383], ["Ga", 0.9946, 0.4862, 0.9964], ["Ga", 0.1609, 0.8201, 0.0011], ["Ga", 0.9996, 0.9988, 0.0064], ["Ga", 0.1728, 0.3331, 0.997], ["Ga", 0.3332, 0.6709, 0.999], ["Ga", 0.3403, 0.1684, 0.9989], ["Ga", 0.5014, 0.5071, 0.9978], ["Ga", 0.6639, 0.8271, 0.0006], ["Ga", 0.4985, 0.9963, 0.9999], ["Ga", 0.6629, 0.3359, 0.9993], ["Ga", 0.8286, 0.6617, 0.0005], ["Ga", 0.8287, 0.1646, 0.0023], ["N", 0.1574, 0.6543, 0.0132], ["N", 0.3279, 0.9923, 0.0123], ["N", 0.1702, 0.1651, 0.0125], ["N", 0.3316, 0.5024, 0.0122], ["N", 0.4996, 0.8312, 0.0146], ["N", 0.4983, 0.3394, 0.0139], ["N", 0.6679, 0.6663, 0.0147], ["N", 0.8337, 0.9997, 0.0147], ["N", 0.6635, 0.1688, 0.0141], ["N", 0.8363, 0.4979, 0.0126], ["N", 0.0008, 0.8313, 0.0136], ["N", 0.0029, 0.3266, 0.0127], ["Ga", 0.1652, 0.6635, 0.0544], ["Ga", 0.333, 0.9992, 0.0542], ["Ga", 0.1693, 0.169, 0.0547], ["Ga", 0.3338, 0.5009, 0.0536], ["Ga", 0.4996, 0.8328, 0.0549], ["Ga", 0.5005, 0.3355, 0.0544], ["Ga", 0.666, 0.666, 0.055], ["Ga", 0.8318, 0.9998, 0.0558], ["Ga", 0.6655, 0.1675, 0.0549], ["Ga", 0.8343, 0.499, 0.0539], ["Ga", 0.0, 0.8315, 0.0556], ["Ga", 0.0016, 0.3335, 0.0541], ["N", 0.0, 0.5, 0.0684], ["N", 0.1667, 0.8333, 0.0684], ["N", 0.0, 0.0, 0.0684], ["N", 0.1667, 0.3333, 0.0684], ["N", 0.3333, 0.6667, 0.0684], ["N", 0.3333, 0.1667, 0.0684], ["N", 0.5, 0.5, 0.0684], ["N", 0.6667, 0.8333, 0.0684], ["N", 0.5, 0.0, 0.0684], ["N", 0.6667, 0.3333, 0.0684], ["N", 0.8333, 0.6667, 0.0684], ["N", 0.8333, 0.1667, 0.0684], ["Ga", 0.0, 0.5, 0.1098], ["Ga", 0.1667, 0.8333, 0.1098], ["Ga", 0.0, 0.0, 0.1098], ["Ga", 0.1667, 0.3333, 0.1098], ["Ga", 0.3333, 0.6667, 0.1098], ["Ga", 0.3333, 0.1667, 0.1098], ["Ga", 0.5, 0.5, 0.1098], ["Ga", 0.6667, 0.8333, 0.1098], ["Ga", 0.5, 0.0, 0.1098], ["Ga", 0.6667, 0.3333, 0.1098], ["Ga", 0.8333, 0.6667, 0.1098], ["Ga", 0.8333, 0.1667, 0.1098], ["N", 0.1667, 0.6667, 0.1233], ["N", 0.3333, 1.0, 0.1233], ["N", 0.1667, 0.1667, 0.1233], ["N", 0.3333, 0.5, 0.1233], ["N", 0.5, 0.8333, 0.1233], ["N", 0.5, 0.3333, 0.1233], ["N", 0.6667, 0.6667, 0.1233], ["N", 0.8333, 1.0, 0.1233], ["N", 0.6667, 0.1667, 0.1233], ["N", 0.8333, 0.5, 0.1233], ["N", 0.0, 0.8333, 0.1233], ["N", 1.0, 0.3333, 0.1233], ["Ga", 0.1667, 0.6667, 0.1647], ["Ga", 0.3333, 1.0, 0.1647], ["Ga", 0.1667, 0.1667, 0.1647], ["Ga", 0.3333, 0.5, 0.1647], ["Ga", 0.5, 0.8333, 0.1647], ["Ga", 0.5, 0.3333, 0.1647], ["Ga", 0.6667, 0.6667, 0.1647], ["Ga", 0.8333, 1.0, 0.1647], ["Ga", 0.6667, 0.1667, 0.1647], ["Ga", 0.8333, 0.5, 0.1647], ["Ga", 0.0, 0.8333, 0.1647], ["Ga", 1.0, 0.3333, 0.1647], ["N", 0.0, 0.5, 0.1782], ["N", 0.1667, 0.8333, 0.1782], ["N", 0.0, 0.0, 0.1782], ["N", 0.1667, 0.3333, 0.1782], ["N", 0.3333, 0.6667, 0.1782], ["N", 0.3333, 0.1667, 0.1782], ["N", 0.5, 0.5, 0.1782], ["N", 0.6667, 0.8333, 0.1782], ["N", 0.5, 0.0, 0.1782], ["N", 0.6667, 0.3333, 0.1782], ["N", 0.8333, 0.6667, 0.1782], ["N", 0.8333, 0.1667, 0.1782], ["Ga", 0.0, 0.5, 0.2196], ["Ga", 0.1667, 0.8333, 0.2196], ["Ga", 0.0, 0.0, 0.2196], ["Ga", 0.1667, 0.3333, 0.2196], ["Ga", 0.3333, 0.6667, 0.2196], ["Ga", 0.3333, 0.1667, 0.2196], ["Ga", 0.5, 0.5, 0.2196], ["Ga", 0.6667, 0.8333, 0.2196], ["Ga", 0.5, 0.0, 0.2196], ["Ga", 0.6667, 0.3333, 0.2196], ["Ga", 0.8333, 0.6667, 0.2196], ["Ga", 0.8333, 0.1667, 0.2196], ["N", 0.1667, 0.6667, 0.2331], ["N", 0.3333, 1.0, 0.2331], ["N", 0.1667, 0.1667, 0.2331], ["N", 0.3333, 0.5, 0.2331], ["N", 0.5, 0.8333, 0.2331], ["N", 0.5, 0.3333, 0.2331], ["N", 0.6667, 0.6667, 0.2331], ["N", 0.8333, 1.0, 0.2331], ["N", 0.6667, 0.1667, 0.2331], ["N", 0.8333, 0.5, 0.2331], ["N", 0.0, 0.8333, 0.2331], ["N", 1.0, 0.3333, 0.2331], ["H", 0.3333, 1.0, 0.2547], ["H", 0.1667, 0.1667, 0.2547], ["H", 0.3333, 0.5, 0.2547], ["H", 0.5, 0.8333, 0.2547], ["H", 0.6667, 0.6667, 0.2547], ["H", 0.6667, 0.1667, 0.2547], ["H", 0.8333, 0.5, 0.2547], ["H", 0.0, 0.8333, 0.2547], ["H", 1.0, 0.3333, 0.2547], ["Si", 0.5201, 0.5582, 0.9293], ["Ge", 0.4056, 0.2546, 0.8292], ["O", 0.2593, 0.9187, 0.7785], ["O", 0.7634, 0.6334, 0.6699], ["O", 0.2022, 0.9469, 0.8839], ["O", 0.3341, 0.5425, 0.8167], ["O", 0.8874, 0.9325, 0.8317], ["O", 0.3388, 0.925, 0.6873], ["O", 0.5308, 0.0041, 0.9625], ["O", 0.2768, 0.5751, 0.725], ["Si", 0.9336, 0.4658, 0.7994], ["Si", 0.9051, 0.2789, 0.9404], ["O", 0.7744, 0.6096, 0.8607], ["Si", 0.1635, 0.2586, 0.9295], ["O", 0.084, 0.5139, 0.8135], ["O", 0.535, 0.6067, 0.7269], ["Si", 0.6593, 0.9916, 0.951], ["O", 0.5244, 0.5866, 0.963], ["O", 0.2542, 0.3302, 0.7178], ["O", 0.0432, 0.1008, 0.8729], ["O", 0.5029, 0.3626, 0.7432], ["Ge", 0.3376, 0.2574, 0.6658], ["O", 0.3884, 0.1807, 0.9625], ["O", 0.239, 0.5939, 0.8626], ["O", 0.0679, 0.9883, 0.791], ["O", 0.3526, 0.2454, 0.6301], ["O", 0.517, 0.553, 0.7801], ["Si", 0.7505, 0.2886, 0.6918], ["O", 0.8297, 0.4562, 0.8238], ["O", 0.6919, 0.8791, 0.9643], ["O", 0.3544, 0.317, 0.8604], ["Si", 0.9281, 0.7266, 0.6607], ["O", 0.112, 0.336, 0.6337], ["O", 0.8708, 0.3213, 0.7802], ["O", 0.3345, 0.3038, 0.8008], ["O", 0.876, 0.0379, 0.6705], ["O", 0.6072, 0.1, 0.8774], ["Ge", 0.3467, 0.6722, 0.8915], ["O", 0.7533, 0.8682, 0.6274], ["O", 0.4737, 0.3944, 0.9269], ["O", 0.6609, 0.6417, 0.9103], ["O", 0.9776, 0.4187, 0.9593], ["Si", 0.2136, 0.9397, 0.8497], ["O", 0.2303, 0.6997, 0.9118], ["O", 0.2532, 0.0863, 0.8357], ["O", 0.392, 0.1818, 0.6977], ["O", 0.0181, 0.8135, 0.7503], ["Si", 0.3603, 0.4549, 0.793], ["O", 0.4644, 0.7006, 0.6853], ["O", 0.0522, 0.696, 0.6727], ["Si", 0.8562, 0.2669, 0.7482], ["O", 0.4119, 0.5996, 0.915], ["O", 0.9234, 0.4369, 0.6282], ["O", 0.5873, 0.9211, 0.6535], ["Si", 0.0181, 0.0327, 0.661], ["O", 0.9959, 0.2055, 0.932], ["O", 0.7069, 0.3849, 0.6737], ["O", 0.5151, 0.8354, 0.7344], ["O", 0.9891, 0.8842, 0.6727], ["Si", 0.2425, 0.7764, 0.9412], ["Si", 0.9559, 0.7337, 0.9407], ["Ge", 0.2207, 0.819, 0.6611], ["O", 0.8703, 0.8462, 0.885], ["O", 0.5189, 0.9583, 0.7837], ["Ge", 0.1845, 0.2701, 0.8687], ["O", 0.7623, 0.9966, 0.8675], ["O", 0.2221, 0.3288, 0.9601], ["O", 0.203, 0.3549, 0.9012], ["Si", 0.8939, 0.6809, 0.7677], ["O", 0.9318, 0.7097, 0.6271], ["O", 0.8375, 0.6952, 0.9634], ["Si", 0.4554, 0.0671, 0.7015], ["O", 0.4794, 0.0515, 0.7343], ["O", 0.4848, 0.4255, 0.6714], ["O", 0.7151, 0.365, 0.8739], ["O", 0.7365, 0.0969, 0.7475], ["O", 0.7889, 0.3282, 0.7246], ["O", 0.217, 0.0821, 0.7433], ["O", 0.3244, 0.7428, 0.9646], ["Si", 0.626, 0.9682, 0.8847], ["Si", 0.7209, 0.4564, 0.847], ["O", 0.3075, 0.7352, 0.647], ["O", 0.4846, 0.1672, 0.8087], ["Si", 0.4618, 0.7536, 0.6543], ["Ge", 0.338, 0.2435, 0.7311], ["Si", 0.5155, 0.2899, 0.9429], ["O", 0.4675, 0.667, 0.6267], ["O", 0.0187, 0.3244, 0.7362], ["Si", 0.5662, 0.985, 0.7511], ["O", 0.2228, 0.9148, 0.632], ["O", 0.7939, 0.1506, 0.9623], ["Si", 0.1869, 0.9871, 0.9165], ["O", 0.8993, 0.649, 0.9113], ["O", 0.6628, 0.978, 0.9178], ["Si", 0.7539, 0.9872, 0.6468], ["O", 0.3268, 0.8988, 0.8357], ["O", 0.2428, 0.4174, 0.7683], ["O", 0.656, 0.3703, 0.9621], ["O", 0.8101, 0.1414, 0.6295], ["Si", 0.4457, 0.6815, 0.7194], ["O", 0.0369, 0.0462, 0.628], ["O", 0.9526, 0.5774, 0.7749], ["O", 0.8622, 0.7355, 0.7969], ["Si", 0.6468, 0.4768, 0.6598], ["Si", 0.5797, 0.5325, 0.751], ["Si", 0.8926, 0.9721, 0.8648], ["Si", 0.1902, 0.4123, 0.7369], ["Si", 0.7964, 0.6814, 0.8914], ["O", 0.4888, 0.8218, 0.8775], ["Si", 0.6729, 0.2421, 0.8961], ["O", 0.0599, 0.8319, 0.8362], ["O", 0.1617, 0.1615, 0.6755], ["O", 0.7467, 0.5985, 0.7503], ["Si", 0.1918, 0.4989, 0.8346], ["O", 0.2831, 0.9368, 0.934], ["O", 0.1156, 0.3365, 0.8435], ["Ge", 0.9517, 0.3143, 0.6443], ["O", 0.5481, 0.2143, 0.9172], ["O", 0.8895, 0.2953, 0.6785], ["O", 0.6383, 0.4621, 0.625], ["O", 0.6087, 0.1356, 0.6869], ["Ge", 0.3985, 0.9892, 0.8034], ["O", 0.8143, 0.2793, 0.9139], ["O", 0.5753, 0.4055, 0.8317], ["O", 0.2088, 0.1421, 0.9207], ["Si", 0.9708, 0.8729, 0.8149], ["O", 0.0352, 0.8974, 0.9321], ["O", 0.0843, 0.7191, 0.9572], ["Si", 0.1443, 0.9523, 0.7661]]}, "definitions": "The barrier for holes is the channel's valence edge less the insulator's, and that for electrons is the insulator's conduction edge less the channel's. By our own rule, the glass's valence edge passes over one filled level for every 20 anions, which in oxides usually puts it 0.2 to 0.7 eV under the highest, and with nitrogen can put it further. Its conduction edge passes over up to as many empty levels that are spread over fewer than ten atoms.", "run_times": ["r²SCAN and HSE06 on the channel's crystal (4 atoms): 11 s on 16 vCPUs (Intel Xeon).", "melt, quench and vibrations of the glass with PET-MAD, 6 runs (120 atoms): 2,476 to 2,564 s each on 4 vCPUs (AMD EPYC).", "r²SCAN relaxation of the glass in the DFT code, 5 runs (120 atoms): 98 to 581 s each on 16 vCPUs (AMD EPYC, Intel Xeon).", "levels of the glass in the DFT code, once with HSE06 and twice with dielectric-dependent PBE0, 5 runs (120 atoms): 268 to 457 s each on 16 vCPUs (AMD EPYC, Intel Xeon).", "r²SCAN relaxation of the glass in the DFT code, with no result: 325 s on 16 vCPUs (AMD EPYC).", "melt and quench of the insulator on the channel with PET-MAD, 10 runs (297 atoms): 1,249 to 1,980 s each on 16 vCPUs (AMD EPYC).", "r²SCAN relaxation of the stack in the DFT code, 10 runs (387 atoms): 276 to 650 s each on 16 vCPUs (AMD EPYC, Intel Xeon)."]}